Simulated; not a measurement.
{"what": "The least recoil energy that knocks HfBr₃ off a surface, as in sputtering and in the ion step of plasma atomic layer etching", "surface": "bare amorphous HfO₂, then modified (O replaced by 2 Br: 6 in the cell, or 5.0 per nm²)", "kick": "It's given to the group HfBr₃, led by its Hf, with ligands that it shared with its neighbours, along the outward normal. All its atoms get the same velocity, whereas a real collision usually hits one. Of a recoil of the Hf alone, only 43% would be the motion of the group as a whole, so its threshold could be quite different.", "series": "Other records change the material, its ending, the modifier, its coverage, the kicked atoms or the angle.", "method": "Born–Oppenheimer molecular dynamics in plane-wave PAW DFT, with r²SCAN in VASP, a cutoff of 400 eV and no dipole correction. It has Γ alone, Gaussian smearing of 0.08 eV, whose free energy it follows, and the PAW files Br, H, Hf_pv and O.", "search": "The kicked atoms are given one common velocity, and the rest start still, at 0 K. Velocity Verlet moves them on VASP's forces, with no thermostat and a time step that keeps each move under about 0.1 Å. As bonds stretch, the electrons are solved again from spin-polarised starts, and a lower state is taken. A trial near the threshold then goes back to about where that state became the lower. The energy that it still gains is added to the outward motion of the kicked atoms and their ligands. A trial ends once the leading atom has turned back, or has come clear, with whatever it carries, by 2.5 Å more than the covalent radii's sum and at least 4 Å, or by 0.8 Å less once it's over the whole slab and pulled by under 0.2 eV/Å. One that does neither in 1.6 ps or 700 steps, or that nears the slab's next image, counts as not leaving. One that is clear counts as leaving if it has energy to spare. That is its kinetic energy along the normal, less the binding that remains and the numerical drift of the total energy, of which a hot molecule, or one with atoms that weren't kicked, is charged only its rise's share. The binding comes from the slab and the fragment calculated apart, each neutral and as it stands. Kicks are tried until one that takes it off and one that doesn't lie within 6%. That assumes that a stronger kick never does less, which can fail where the atom runs into others or can take them with it. Where that seemed likely, a weaker kick was tried too.", "limits": "This is one site and one direction, and counts only the first flight. What leaves is taken to be neutral, and the electrons stay in their lowest state that was found. Their total spin is free to change, which a real flight may be too quick for, and would then cost more. There are no vibrations, which would spread the threshold, and no spin–orbit coupling, which would lower it for a heavy open-shell atom. It isn't the ion energy at which sputtering begins, since an ion passes on only part of its energy, and that has to be turned outwards.", "check_against_measurements": "Three thresholds in r²SCAN were checked against electron-beam damage. A threshold's largest part is the energy to free an atom, which was checked by 24 elements' cohesive energies, without zero-point or spin–orbit terms. In r²SCAN those are a mean of 0.36 eV (6%) off, and the differences between elements 0.51 eV (25%), of which 94% have the right sign. The three thresholds meet the marks that were set beforehand, and those differences miss theirs, of 20%. Neither check has a surface of this sort, so it's unchecked.", "slab": "Hf₂₈Br₁₂H₆O₅₃, over 119 Å². The slab was cut from a glass that the learned potential PET-MAD-S 1.6 quenched from the melt, and that r²SCAN+rVV10 relaxed to zero stress. Its lower part is held, and carries three split water molecules. That potential placed the water, and annealed the slab, and r²SCAN+rVV10 then chose among several forms. Of the surface before its modification: This is one patch of 1.2 nm² of one glass, whose sites differ from each other and from other patches'. The modified layer is the lowest, in r²SCAN+rVV10 in our DFT code, of those that learned potentials proposed after 10,237 trial structures. A plasma leaves a layer that is less ordered, and often thicker. Its lattice is r²SCAN+rVV10's, from our DFT code. Its free atoms were relaxed in r²SCAN in VASP, to a largest force of 0.04 eV/Å.", "threshold_in_r²SCAN": {"eV": 23.0, "between_eV": [22.41, 23.64], "found": "as the middle of those two kicks, to within 2.7%", "the_Hf_leaves_just_above_it_as": "HfBr₃", "ratio_to_the_frozen_removal_energy": 1.62}, "the_kicked_atoms": {"about": "In r²SCAN, before the kick. Bonds are judged by distance, up to 1.25 times the covalent radii's sum, but none is counted between a compound's cations, and only one for an H on a non-metal. Bader's charges scatter by about 0.1 e between like atoms.", "kicked_mass_Da": 418.2, "depth_of_the_Hf_under_the_highest_atom_Å": 5.02, "bonds_to_the_rest_Å": {"Hf–O": [1.96, 1.99, 2.01], "Br–Hf": [2.71, 2.73, 2.77]}, "bonds_within_the_group_Å": {"Hf–Br": [2.72, 2.73, 2.78]}, "Bader_charges_e": {"the_kicked_Hf": 2.45, "the_whole_group": 0.64, "mean_of_the_atoms_that_hold_it": {"Hf": 2.54, "O": -1.28}}, "the_slab's_gap_on_these_k_points_eV": 3.29}, "frozen_removal_energy": {"about": "The energy to take the kicked atoms far away with every atom frozen, theirs and the slab's, as single points on the r²SCAN structure. The slab and the free atoms are each neutral, and each the lowest that a few starting spins led to. The other methods start from r²SCAN's electronic states, and only rVV10 has long-range dispersion. Nothing relaxes, so it's more than a desorption energy.", "eV": {"r²SCAN": 14.2, "r²SCAN+rVV10": 15.04, "PBEsol": 13.87, "RPBE": 11.14, "HSE06": 14.06}, "the_methods": "agree that it costs energy", "spread_eV": 3.9, "spread_%_of_r²SCAN's": 27.4, "moments_in_r²SCAN_μB": {"free HfBr₃": 1, "the slab that is left": 1.0}}, "trials_in_r²SCAN": [{"kick_eV": 20.18, "outcome": "the Hf turned back", "after_fs": 413, "steps_calculated": 139, "highest_rise_of_the_group's_centre_Å": 4.3, "drift_of_the_total_energy_%_of_the_kick": 3.5}, {"kick_eV": 22.41, "outcome": "the Hf turned back", "after_fs": 410, "steps_calculated": 138, "highest_rise_of_the_group's_centre_Å": 4.97, "drift_of_the_total_energy_%_of_the_kick": 3.2}, {"kick_eV": 23.64, "outcome": "HfBr₃ leaves", "after_fs": 508, "steps_calculated": 177, "highest_rise_of_the_group's_centre_Å": 7.24, "binding_that_remains_eV": 0.24, "spare_eV": 0.98, "gained_by_changes_of_spin_state_eV": 0.04, "drift_of_the_total_energy_%_of_the_kick": 3.4}, {"kick_eV": 25.23, "outcome": "HfBr₃ leaves", "after_fs": 396, "steps_calculated": 140, "highest_rise_of_the_group's_centre_Å": 7.41, "kinetic_energy_along_the_normal_eV": 4.17, "binding_that_remains_eV": 0.21, "spare_eV": 3.57, "gained_by_changes_of_spin_state_eV": 0.03, "drift_of_the_total_energy_%_of_the_kick": 2.6}], "the_slowest_flight_that_left": {"about": "In r²SCAN, after the kick of 23.64 eV. The rise, the kinetic energy and the pull are along the normal, for the centre of mass of the kicked atoms with any ligands that hung on them, less any that have broken away. Their moment is that within the PAW spheres, which hold only part of it.", "columns": ["fs", "rise_Å", "kinetic_energy_eV", "the_cell's_potential_energy_eV", "pull_back_eV_per_Å", "moment_μB"], "rows": [[16.36, 0.53, 20.72, 2.52, 8.12, 0.0], [34.2, 1.05, 16.61, 5.62, 7.15, 0.0], [52.2, 1.52, 13.67, 7.93, 5.37, 0.0], [73.2, 2.03, 11.3, 10.1, 4.11, 0.0], [97.2, 2.55, 9.43, 11.71, 3.14, 0.0], [121.2, 3.03, 7.97, 11.85, 3.04, 0.0], [148.2, 3.52, 6.37, 12.53, 3.48, 0.0], [181.2, 4.04, 4.59, 14.25, 3.13, 0.0], [217.2, 4.53, 3.37, 14.35, 2.15, 0.0], [259.19, 5.01, 2.44, 16.4, 1.61, 0.0], [310.19, 5.51, 1.83, 17.79, 0.72, 0.0], [367.19, 6.02, 1.69, 16.89, 0.22, 0.23], [424.19, 6.52, 1.62, 16.25, 0.04, 0.42], [481.15, 7.01, 1.6, 15.7, 0.05, 0.44]], "hardest_pull_eV_per_Å": 8.21, "at_a_rise_of_Å": 0.62, "as_HfBr₃_comes_clear": {"angle_from_the_normal_deg": 42, "kinetic_energy_of_its_sideways_motion_eV": 1.32, "kinetic_energy_of_its_rotation_and_vibration_eV": 0.74, "kinetic_energy_of_the_slab_eV": 5.13, "largest_move_of_an_atom_of_the_slab_Å": 1.89}}, "tests_of_the_method": {"The frozen removal energy in r²SCAN on a shifted 2×2 mesh": {"eV": 14.23, "difference_eV": 0.03, "difference_%": 0.2}}, "structure": {"about": "In Å, with atoms counted from 0.", "cell": [[11.045, 0.0, 0.0], [-0.301, 10.819, 0.0], [0.0, 0.0, 28.9]], "symbols": ["O", "O", "O", "Hf", "Hf", "O", "O", "O", "Hf", "O", "Hf", "Hf", "O", "O", "O", "O", "O", "Hf", "O", "Hf", "Hf", "O", "O", "O", "O", "O", "O", "Hf", "O", "O", "Hf", "O", "Hf", "Hf", "O", "Hf", "O", "O", "O", "Hf", "O", "H", "H", "O", "H", "H", "O", "H", "H", "O", "Hf", "O", "O", "O", "O", "O", "Hf", "Hf", "O", "O", "Hf", "O", "O", "Hf", "O", "O", "O", "O", "Hf", "O", "Hf", "O", "Hf", "O", "O", "O", "O", "Hf", "Hf", "Hf", "O", "O", "Hf", "O", "Hf", "O", "Br", "Br", "Br", "Br", "Br", "Br", "Br", "Br", "Hf", "Br", "Br", "Br", "Br"], "positions": [[4.261, 1.958, 4.916], [9.528, 8.735, 4.066], [10.165, 4.413, 4.75], [1.026, 4.792, 4.981], [-0.088, 9.996, 4.558], [4.146, 7.474, 2.655], [6.901, 8.256, 4.61], [1.971, 3.436, 3.627], [3.057, 7.979, 4.209], [5.046, 4.194, 6.951], [2.333, 1.742, 4.914], [5.618, 2.347, 6.356], [9.872, 0.572, 5.287], [7.57, 2.533, 5.751], [1.544, 9.102, 3.87], [0.983, 5.385, 6.872], [2.018, 6.307, 4.3], [8.725, 8.243, 5.782], [9.403, 6.454, 6.39], [8.717, 4.309, 6.109], [5.617, 9.168, 6.042], [10.53, 9.066, 6.431], [4.279, 2.08, 8.061], [5.564, 0.263, 6.567], [1.72, 0.124, 5.932], [3.958, 7.954, 6.117], [6.887, 7.56, 6.973], [8.797, 1.012, 6.78], [7.66, 9.826, 6.836], [9.74, 2.813, 7.216], [-0.152, 6.857, 7.828], [7.726, 4.499, 7.956], [0.732, 10.249, 7.7], [0.517, 3.438, 7.92], [1.548, 3.061, 6.13], [6.206, 5.764, 7.69], [1.466, 8.172, 7.661], [6.846, 1.814, 8.203], [5.192, 9.052, 8.168], [3.387, 7.977, 8.179], [6.962, 5.309, 5.578], [6.879, 6.044, 4.958], [6.892, 8.544, 3.691], [1.034, 0.885, 3.479], [0.503, 1.544, 3.021], [2.618, 3.776, 3.006], [4.565, 9.685, 4.312], [4.377, 10.627, 4.22], [3.936, 6.808, 2.0], [4.194, 6.144, 8.358], [4.076, 3.956, 8.811], [9.406, 8.003, 8.71], [10.002, 0.218, 8.186], [10.345, 5.046, 8.681], [5.87, 4.433, 9.602], [2.766, 10.197, 8.558], [5.091, 0.28, 8.648], [7.423, 8.822, 8.763], [0.985, 1.502, 8.379], [3.831, 2.962, 10.69], [7.423, 3.12, 9.568], [-0.065, 3.11, 10.19], [0.361, 6.898, 10.004], [-1.799, 4.888, 15.403], [6.858, 7.0, 9.506], [0.337, 9.952, 9.731], [4.296, 0.277, 10.583], [6.45, 10.431, 9.674], [10.727, 1.048, 9.942], [8.336, 4.556, 10.75], [10.315, 5.135, 10.656], [8.793, 1.635, 10.295], [2.184, 10.068, 10.713], [2.107, 4.016, 9.15], [6.374, 1.946, 10.972], [8.577, 9.633, 10.348], [2.944, 8.162, 10.223], [10.181, 8.474, 10.694], [7.425, 11.079, 11.286], [4.666, 1.637, 11.947], [1.573, 1.181, 11.01], [1.148, 5.063, 11.538], [1.867, 3.193, 11.068], [0.914, 8.671, 11.765], [1.949, 6.96, 11.581], [-1.871, 6.813, 11.4], [4.397, 5.912, 11.778], [2.948, 2.979, 13.57], [7.663, 3.841, 16.969], [9.831, 10.812, 12.645], [6.634, 8.556, 12.492], [6.643, 0.993, 13.724], [3.423, -0.487, 13.242], [1.882, 6.876, 14.108], [7.226, 6.164, 11.254], [-4.066, 5.095, 13.742], [9.277, 7.336, 15.513], [-0.915, 3.629, 13.306], [0.253, 4.364, 16.658]], "held_atoms": [0, 1, 2, 3, 4, 5, 6, 7, 8, 9, 10, 11, 12, 13, 14, 15, 16, 17, 18, 19, 20, 21, 22, 23, 24, 25, 26, 27, 28, 29, 30, 31, 32, 33, 34, 35, 36, 37, 38, 39, 40, 41, 42, 43, 44, 45, 46, 47, 48], "kicked_atoms": [79, 87, 91, 92], "direction_of_the_kick": [0, 0, 1], "moves_of_over_0.2_Å_by_the_end_of_the_trial_at_23.64_eV": {"O 52": [0.17, 0.01, -0.16], "O 54": [0.15, 0.04, 0.2], "O 58": [0.25, -0.01, -0.01], "Hf 60": [0.26, 0.01, -0.14], "Hf 63": [0.17, 0.54, -0.02], "O 64": [0.05, -0.23, -0.11], "O 65": [-0.13, -0.16, -0.1], "O 66": [0.09, -0.55, 0.04], "O 67": [0.27, 0.1, -0.37], "O 71": [0.2, 0.1, -0.45], "Hf 72": [-0.15, -0.07, -0.17], "O 74": [-0.1, -0.64, 0.33], "O 75": [-0.69, -0.83, 0.42], "Hf 77": [-0.4, -0.11, 0.0], "Hf 78": [-1.61, -0.83, -0.04], "Hf 79": [2.19, -2.12, 8.14], "O 83": [0.2, 0.04, 0.12], "Hf 84": [-0.14, 0.0, -0.16], "O 85": [-0.23, -0.17, 0.06], "Br 86": [-0.08, -0.24, 0.39], "Br 87": [4.5, -2.17, 4.66], "Br 88": [0.23, 1.83, 0.43], "Br 89": [-0.06, 0.04, -0.53], "Br 90": [-0.97, -0.09, 0.49], "Br 91": [1.56, -1.99, 8.16], "Br 92": [1.19, -0.82, 6.9], "Br 93": [0.45, 0.14, 0.01], "Hf 94": [-0.29, -0.28, -0.13], "Br 95": [0.12, 0.2, 0.23], "Br 96": [0.96, 0.35, -0.73], "Br 97": [0.1, 0.17, 0.24], "Br 98": [-0.06, 0.24, 0.17]}}, "run_times": ["r²SCAN relaxation in VASP (99 atoms): 1,670 s on 16 vCPUs (AMD EPYC).", "single point in VASP (r²SCAN), 6 runs (95 to 99 atoms): 228 to 2,683 s each on 16 vCPUs (AMD EPYC, Intel Xeon).", "single points of a free atom or molecule in VASP, in several spin states (r²SCAN), 3 runs (4 atoms): 164 to 234 s each on 16 vCPUs (AMD EPYC, Intel Xeon).", "a leg of a r²SCAN trajectory in VASP, 32 runs (99 atoms): 1,572 to 9,057 s each on 16 vCPUs (AMD EPYC, Intel Xeon).", "single points in VASP (r²SCAN, r²SCAN+rVV10, PBEsol, RPBE), 2 runs (95 to 99 atoms): 489 to 1,350 s each on 16 vCPUs (AMD EPYC).", "single points of a free atom or molecule in VASP, in several spin states (r²SCAN, r²SCAN+rVV10, PBEsol, RPBE) (4 atoms): 325 s on 16 vCPUs (AMD EPYC).", "r²SCAN single point in VASP, with Bader's charges by critic2 (99 atoms): 262 s on 16 vCPUs (Intel Xeon).", "single points in VASP (r²SCAN, HSE06), 2 runs (95 to 99 atoms): 1,149 to 7,606 s each on 16 vCPUs (Intel Xeon).", "single points of a free atom or molecule in VASP, in several spin states (r²SCAN, HSE06) (4 atoms): 312 s on 16 vCPUs (AMD EPYC)."]}